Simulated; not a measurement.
{"formula": "Na5CoO2S", "space_group": "P4/mmm", "property": "magnetic ordering temperature, exchange couplings and magnons", "method": {"name": "r²SCAN fit to collinear orders' energies, with a classical Monte Carlo", "program": "The DFT code and UppASD 6.0.2", "known_error": "On insulators in our tests, it came within a quarter of the measured ordering temperature for 8 of 17, and was mostly too high."}, "notes": ["The couplings are from the energies of collinear orders, with the relaxed crystal held. 16 runs were made, in cells of up to 36 atoms. The k-meshes have 16 to 45 points.", "The Curie–Weiss temperature is much rougher than an ordering temperature, and can have the wrong sign where couplings compete.", "A coupling's neighbours are the number of such pairs that an atom of its first site has, on average.", "With the same couplings, quantum spins S would have mean-field and Curie–Weiss temperatures (S + 1)/S times as large as these classical ones.", "The remaining notes are on the crystal's structure and ground state.", "r²SCAN can choose the wrong magnetic order, or give one to a crystal that really has none.", "r²SCAN puts the magnetic metals Cr, Fe and Co too low in energy beside many of their compounds, so this crystal's energy above the hull may be too high."], "caution": "Some of these results are doubtful; see the notes after them.", "values": {"neel_temperature_K": 11, "mean_field_temperature_K": 30, "curie_weiss_temperature_K": -39, "model_keeps_the_order": true, "magnon_bandwidth_meV": 7.8, "fastest_magnon_speed_km_per_s": 3.8, "mean_spins_with_what_they_induce_μB": {"Co": 2.0}, "chief_couplings": [{"pair": "Co–Co", "distance_Å": 4.56, "neighbours": 4, "spins": "opposed", "J_meV": -2.23}, {"pair": "Co–Co", "distance_Å": 6.45, "neighbours": 4, "spins": "parallel", "J_meV": -0.27}]}, "structure": {"cell": {"a": 4.558, "c": 7.973}, "sites": [["Na", "1a", 0, 0, 0], ["Na", "4i", 0, 0.5, 0.2479], ["Co", "1b", 0, 0, 0.5], ["O", "2g", 0, 0, 0.2815], ["S", "1c", 0.5, 0.5, 0]], "relaxed_in": "r²SCAN", "starting_structure": "a measured one from the Crystallography Open Database"}, "ground_state": {"method": "r²SCAN", "program": "dft", "energy_above_hull_meV_per_atom": 6, "magnetic_order": "antiferromagnetic"}, "notes_on_the_results": {"notes": ["They are fitted to E = −Σ J e·e over pairs of unit vectors, so a positive J favours parallel spins. There are 5 couplings, out to 9.2 Å, which take in those of longer bonds. Of the couplings, 3 are too small to tell from none, and taken as none. The fit misses the energies by 0.27 meV per spin, where those energies span 9.1 meV per spin. So large a misfit could hide weak couplings that matter, so the results are rough.", "All of one atom's couplings add up to: Co +7.83 meV. In such a sum each counts as positive where it favours this order. In the model, parallel spins lie 8.9 meV per spin above this order, with the structure held.", "In the model this order is stable against every small turn, so no spiral, canting or other order lies lower.", "In one direction its order has next to no stiffness, since its layers or chains are hardly coupled or since couplings cancel, and a lone layer or chain of such spins never quite orders. So the Monte Carlo's figure is only an estimate: the temperature at which the order spreads across the finite sample that was simulated, or across one of its layers. Whether and where the real crystal orders would depend on its anisotropy and on quantum fluctuations, which are left out.", "The magnons are from linear spin-wave theory without anisotropy. The long waves' speed in the slowest direction couldn't be settled.", "The remaining notes are on the crystal's structure and ground state.", "Without a U, the gap in r²SCAN of a compound with moments on an open d shell can be several times too narrow."]}, "run_times": {"this_property": ["r²SCAN single point, 10 runs (18 atoms, spin-polarised): from 11 s (36 k-points) to 19 s (45 k-points) on 4 vCPUs (AMD EPYC), summing to 2.4 min.", "r²SCAN single point, 6 runs (36 atoms, spin-polarised): from 9 s (18 k-points) to 18 s (20 k-points) on 16 vCPUs (AMD EPYC), summing to 82 s.", "UppASD, classical Heisenberg Monte Carlo temperature scan with the model's ground state and spin waves (2 spins and 8 couplings per cell, supercells of some thousands of spins): 34 s on 16 vCPUs (AMD EPYC).", "Together these used 41 vCPU-minutes."]}}